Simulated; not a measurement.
{"formula": "PdSe2", "space_group": "Pa-3", "property": "electron–phonon coupling and superconductivity", "method": {"name": "Harmonic phonons and their coupling to the electrons by linear response in r²SCAN, without spin–orbit coupling, and then the isotropic Eliashberg equations, with an assumed μ* of 0.13, the conventional value (arXiv:cond-mat/9604124), which we take at the phonons' root mean square energy", "program": "dft", "known_error": "In our tests on 39 superconductors it gave 0.3 to 5.5 times the measured transition temperature, and typically 1.3 times, on 20 its λ was typically 1.5 times the value inferred from experiment, and a few metals that hardly superconduct, or don't, got transitions of up to 12 K."}, "notes": ["The mesh of phonons stands for a supercell 12 Å wide. The electrons' smearing of 0.4 eV, with which the phonons were calculated, can hide a weak charge-density wave. For the sums over the Fermi surface, the phonons and their coupling were interpolated onto a much denser mesh.", "Spin fluctuations are left out, and if they are strong here they would lower the transition, or remove it.", "Our own script gets the gap at 0 K, which is Δ and not 2Δ, from the isotropic transition by Mitrović's fit, the coherence length from that gap, and the penetration depth from λ and the plasma energy, as means over directions for a crystal without defects."], "caution": "Some of these results are doubtful; see the notes after them.", "structure": {"cell": {"a": 6.237}, "sites": [["Pd", "4a", 0, 0, 0], ["Se", "8c", 0.3893, 0.3893, 0.3893]], "relaxed_in": "r²SCAN", "starting_structure": "a calculated one from the Materials Cloud three-dimensional crystals database, as copied in the data set Massive Atomic Diversity"}, "values": {"electron_phonon_coupling_lambda": 0.84, "lambda_by_the_element_that_moves": {"Pd": 0.31, "Se": 0.52}, "three_lowest_branches_share_of_lambda_percent": 16, "most_strongly_coupled_share_of_the_zone_that_gives_half_of_lambda_percent": 43, "superconducting_temperature_K": 5.7, "superconducting_temperature_at_other_mu_star_K": {"0.10": 7.2, "0.16": 4.3}, "superconducting_temperature_anisotropic_K": 6.0, "superconducting_temperature_by_mcmillans_formula_K": 6.0, "superconducting_temperature_by_allen_and_dynes_formula_K": 6.2, "superconducting_gap_meV": 0.91, "gap_spread_percent": 22, "london_penetration_depth_nm": 76, "coherence_length_nm": 49, "sommerfeld_coefficient_with_phonon_enhancement_mJ_per_K2_per_mol_of_formula_units": 8.1, "states_of_both_spins_at_fermi_level_per_eV_per_atom": 0.62, "plasma_energy_eV": 3.5, "root_mean_square_fermi_speed_1e6_m_per_s": 0.39, "coupling_weighted_logarithmic_mean_phonon_energy_meV": 12, "coupling_weighted_root_mean_square_phonon_energy_meV": 15, "lambda_times_mean_square_phonon_energy_meV2": 190, "phonon_energy_below_which_half_of_lambda_lies_meV": 12, "highest_phonon_energy_meV": 29}, "ground_state": {"method": "r²SCAN", "program": "dft", "energy_above_hull_meV_per_atom": 43, "magnetic_order": "none"}, "notes_on_the_results": {"notes": ["The anisotropic transition temperature is from equations that let the gap vary over the Fermi surface, and follow the density of states away from the Fermi level. At a quarter of that temperature, the middle 90% of the states at the Fermi level have gaps of 0.86 to 1.07 meV, a spread of 22% of their mean.", "With an eighth of the points on the mesh for the Fermi surface, λ comes out 1% lower, and the transition 0.1 K lower. The full mesh's density of states is within 3% of the converged one. The phonons' own mesh wasn't refined.", "The remaining notes are on the crystal's structure and ground state.", "The crystal lies 43 meV per atom above another structure of this formula, a measured one (COD 1539273) in space group Pbca."]}, "run_times": {"this_property": ["r²SCAN single point, 2 runs (12 atoms): 8 s (54 k-points) and 15 s (432 k-points) on 4 vCPUs (AMD EPYC).", "r²SCAN relaxation (12 atoms, 250 k-points, 2 steps): 7 s on 16 vCPUs (AMD EPYC).", "r²SCAN DFPT electron–phonon coupling with its ground state, Boltzmann resistivity and Eliashberg equations (12 atoms, 6×6×6 k-mesh, 2×2×2 q-mesh, 14×14×14 fine k- and q-mesh): 10 min on 60 vCPUs (Intel Xeon).", "Together these used 10 vCPU-hours."]}}